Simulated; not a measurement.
{"formula": "GeNb2Te4", "space_group": "P2_1/c", "property": "point defect", "of": {"defect": "Nb vacancy", "site": ["Nb", "4e", 0.144, 0.715, 0.7499]}, "method": {"name": "r²SCAN+rVV10 supercell at one k-point, searched from several starting structures in PBEsol, corrected for its size, and set against HSE06's band edges", "program": "VASP 6.6.1, with our DFT code for the band edges and the permittivity, and pydefect 0.10.1 for the correction", "known_error": "This sort of defect wasn't checked systematically, but donors' levels deeper than 0.1 eV were 0.4 eV from measured ones on average, and anion vacancies' 0.6 eV; formation energies were 0.5 eV off for Schottky and Frenkel pairs, nearly all in halides, and a like calculation of neutral oxygen vacancies was 0.8 eV off; those tests had no host whose gap r²SCAN closes."}, "notes": ["Charges from +3 to −3 were calculated, in a supercell of 56 atoms whose images lie 10.3 Å apart. There, at one mean-value k-point, away from Γ, VASP relaxed 16 defect structures with PBEsol, and then, with r²SCAN+rVV10, the best at each charge that the defect held. A relaxation stops, often at its first step in the second functional, once it is predicted to gain under 4 meV more in the first or 8 meV in the second, and that gain is counted. One that runs out of steps may have up to 50 meV left. The size correction (after Kumagai and Oba) uses a static permittivity of 10 to 24 by axis, from our DFT code's perturbation theory with r²SCAN. That functional gives this crystal a direct gap of only 0.33 eV, so the permittivity is a rough one, from a coarse k-mesh that avoids the points of high symmetry. Of two sites it is on the one that is lowest at a charge of +1, by 0.01 eV in PBEsol. Its other charges were started only there, and on another site its levels may differ.", "Two or more of the vacancy's holes can bond the anions around it in many ways, and the search began from few of those. In our tests on cations' vacancies a wider one lowered some states by over 1 eV, and changed the stable charges of 25 of 38, mostly by adding a positive one low in the gap. So at the charges that hold that many holes the energy may be too high, and a stable charge or a level may be missing or wrong."], "caution": "Some of these results are doubtful; see the notes after them.", "values": {"host_band_gap_eV": 0.24, "stable_charges": [0, -1], "further_charges_may_be_stable": true, "transition_levels": [{"charges": "0/-1", "above_valence_band_eV": 0.03, "below_conduction_band_eV": 0.21, "kind": "shallow acceptor"}], "formation_energy_with_fermi_level_at_valence_band_top_eV": {"0": 1.16, "-1": 1.18, "-2": 1.51, "-3": 1.91}, "formation_energy_with_fermi_level_in_mid_gap_eV": 1.06, "growth_for_these_energies": {"favours_the_defect": "most", "chemical_potentials_from_elements_at_0_K_eV": {"Nb": -1.82}, "in_equilibrium_with": ["solid GeTe from Alexandria", "solid NbTe₄ from the Materials Project"]}, "opposite_growth": {"chemical_potentials_from_elements_at_0_K_eV": {"Nb": -0.71}, "in_equilibrium_with": ["solid GeNb₄Te₄ (structure by analogy)"], "adds_to_formation_energy_eV": 1.1}}, "structure": {"cell": {"a": 6.483, "b": 7.947, "c": 15.053, "beta": 107.4}, "sites": [["Ge", "4e", 0.25, 0.1253, 0.2495], ["Nb", "4e", 0.144, 0.715, 0.7499], ["Nb", "4e", 0.3558, 0.0344, 0.7503], ["Te", "4e", 0.0564, 0.011, 0.3813], ["Te", "4e", 0.1266, 0.5112, 0.3819], ["Te", "4e", 0.3733, 0.7387, 0.1185], ["Te", "4e", 0.4447, 0.241, 0.1182]], "relaxed_in": "r²SCAN+rVV10", "starting_structure": "a calculated one from the Materials Project"}, "ground_state": {"method": "r²SCAN+rVV10", "program": "our DFT code", "energy_above_hull_meV_per_atom": 0, "magnetic_order": "none"}, "notes_on_the_results": {"notes": ["Aligned by the mean electrostatic potential, HSE06's valence-band top lies 0.07 eV below r²SCAN+rVV10's, and its conduction-band bottom 0.06 eV above r²SCAN+rVV10's, whose gap is 0.10 eV with the supercell's settings. Spin–orbit coupling is left out, and may narrow that gap by up to a few tenths of an eV. Unless it is said below, a deep level stays put while those edges move, so its depth changes by that edge's shift.", "The level (0/−1) is shallow: no deeper state of its hole was found by a search that began in PBEsol, and a hydrogen-like model with a calculated band mass of 0.56 free-electron masses binds it by roughly 0.026 eV.", "At a charge of −1, its 2 nearest Ge (at first 2.79 to 2.85 Å away) move about 0.15 Å inwards, its 6 nearest Te (at first 2.83 to 2.97 Å away) move about 0.05 Å outwards, and its nearest Nb (at first 2.89 Å away) moves about 0.2 Å inwards.", "At a charge of −3, where it isn't stable, the last carriers may be the band's own, which only so small a cell holds near the defect.", "The remaining notes are on the crystal's structure and ground state.", "The ground state's band edges weren't searched for again with spin–orbit coupling, so its gap with that may be too wide.", "In r²SCAN+rVV10, a gap as narrow as this crystal's is often half the real one, or less."]}, "run_times": {"this_property": ["Our DFT code, r²SCAN single point, 2 runs (28 atoms): 11 s (18 k-points) and 24 s (60 k-points) on 16 vCPUs.", "Our DFT code, r²SCAN single point with band energies, 2 runs (28 atoms, 36 k-points): 84 s (bands at 14 k-points) and 2.0 min (bands at 92 k-points) on 4 vCPUs (Intel Xeon).", "Our DFT code, HSE06 single point with band energies, 2 runs (28 atoms, 16 k-points): 5.4 min (bands at 1 k-point) and 6.4 min (bands at 5 k-points) on 32 vCPUs (AMD EPYC).", "Our DFT code, HSE06 single point (28 atoms, 16 k-points): 6.3 min on 32 vCPUs (AMD EPYC).", "Our DFT code, r²SCAN single point with band energies (28 atoms, 30 k-points, bands at 4 k-points): 15 s on 16 vCPUs (AMD EPYC).", "Our DFT code, r²SCAN DFPT permittivity and Born charges with their ground state (28 atoms, 18 k-points): 22 min on 16 vCPUs (AMD EPYC).", "Our DFT code, r²SCAN DFPT Γ-point phonons with their ground state (28 atoms, 18 k-points): 3.6 h on 16 vCPUs (AMD EPYC).", "pydefect, finite-size charge corrections, 19 runs: 2 to 4 s each on 4 vCPUs (AMD EPYC), summing to 48 s.", "Its runs, timed or not, include those on the perfect crystal, and any on an element, but not those behind its hull of competing phases."]}}